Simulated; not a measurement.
{"formula": "Zn2Sn2As3N", "space_group": "C2", "property": "point defect", "of": {"defect": "Zn vacancy"}, "method": {"name": "HSE06 supercell at one k-point, with the atoms held where r²SCAN left them after a search in PBEsol, and corrected for its size", "program": "VASP 6.6.1, with our DFT code for the band gap and the permittivities, and pydefect 0.10.1 for the correction", "known_error": "This sort of defect wasn't checked systematically, but donors' levels deeper than 0.1 eV were 0.3 eV from measured ones on average, and anion vacancies' 0.5 eV; those tests had no host whose gap r²SCAN closes."}, "notes": ["Charges from +2 to −2 were calculated, in a supercell of 48 atoms whose images lie 10.5 Å apart. There, at one mean-value k-point, away from Γ, VASP relaxed 34 defect structures with PBEsol, and then, with r²SCAN, the best at each charge that the defect held. A relaxation stops, often at its first step in the second functional, once it is predicted to gain under 4 meV more in the first or 8 meV in the second, and that gain is counted. One that runs out of steps may have up to 50 meV left. The size correction (after Kumagai and Oba) uses a static permittivity of 16 to 21 by axis, from our DFT code's perturbation theory with r²SCAN. That functional gives this crystal next to no gap, so the permittivity is a rough one, from a coarse k-mesh that avoids the points of high symmetry.", "The values leave out spin–orbit coupling."], "caution": "Some of these results are doubtful; see the notes after them.", "structure": {"cell": {"a": 12.356, "b": 5.621, "c": 5.576, "beta": 116.45}, "sites": [["Zn", "4c", 0.1066, 0, 0.8103], ["Sn", "4c", 0.1169, 0.4271, 0.3949], ["As", "2a", 0, 0.7284, 0], ["As", "4c", 0.2488, 0.7098, 0.7829], ["N", "2b", 0, 0.2142, 0.5]], "relaxed_in": "r²SCAN", "starting_structure": "a calculated one from the Open Quantum Materials Database"}, "values": {"host_band_gap_eV": 0.28, "stable_charges": [0], "further_charges_may_be_stable": true, "transition_levels": []}, "ground_state": {"method": "r²SCAN", "program": "our DFT code", "energy_above_hull_meV_per_atom": 92, "magnetic_order": "none"}, "notes_on_the_results": {"notes": ["VASP then ran HSE06 on four of the defect's structures and on the perfect cell, with the atoms held. Those are the states that were stable in r²SCAN or might become so, and the hybrid hasn't tested any other charge. The valence-band top is the perfect cell's highest level, moved by r²SCAN's step from its k-point to the true top, and the gap of 0.3 eV is HSE06's by our DFT code.", "A carrier is widely spread in the hybrid. In so small a cell its exchange with itself and the size correction then make its level too deep, so that isn't settled.", "A charge of +1 or +2 isn't counted, since its last carriers are probably the band's own, which only so small a cell holds near the defect.", "As the Fermi level rises through the gap, the defect's charge seems to go from +2 to +1, then 0. (+2/+1) isn't settled, and came out 0.06 eV above the valence-band top and 0.22 eV below the conduction-band bottom. (+1/0) isn't settled, and came out 0.13 eV above the valence-band top and 0.15 eV below the conduction-band bottom. No negative state was found to be stable in the gap (though the crossing (0/−2) lies only 0.25 eV inside the conduction band).", "Counting from the valence-band top, the study from r²SCAN's energies, in the same gap, has no level in the gap.", "At a charge of 0, one As atom nearby moves 1.3 Å towards the site, and then has 2 As at 2.59 to 2.80 Å and 2 Sn at 2.76 to 2.87 Å. At a charge of +1, with one unpaired electron and 37% of the atoms' spin on one Sn and one N, one As atom nearby moves 2.2 Å, into the empty site, and then has 1 N at 1.97 Å and 2 As at 2.55 Å. At a charge of +2, one As atom nearby moves 2.2 Å, into the empty site, and then has 1 N at 1.96 Å and 2 As at 2.53 to 2.55 Å.", "At a charge of +2 and +1 a carrier has a wide orbital, which in so small a cell gains up to 0.13 eV too much by exchange with itself, so it may be bound that much less.", "At a charge of 0 or above, the vacancy's holes can bond the anions around it in many ways. So further starting structures brought those anions together, or moved one towards the empty site. The most promising new structures, if any, were also relaxed in r²SCAN, and count where it finds them clearly lower. A still lower one isn't ruled out. That near the valence-band top, and at so high a charge, (+2/+1) may not lie in the gap at all, given the error of the correction for the cell's size.", "At a charge of +1 and +2 it has in effect become As on Zn's site beside a vacancy of As. No barrier to that change was calculated, so a plain vacancy may persist, with other levels. Only the nearest neighbours are listed, so longer bonds may be left out.", "The study in r²SCAN has these doubts, which the hybrid hasn't tested. With the Fermi level at the valence-band top, Sn on Zn's site and a distant vacancy of Sn together cost 0.7 eV less, so there this vacancy may turn into such a pair.", "In r²SCAN the crystal's bands meet or nearly do, so its step to the valence-band top is rough.", "The remaining notes are on the crystal's structure and ground state.", "The ground state's bands, in r²SCAN, touch or overlap only slightly, and that functional can close a real gap."]}, "run_times": {"this_property": ["Our DFT code, r²SCAN single point (8 atoms, 48 k-points): 9 s on 4 vCPUs (Intel Xeon Platinum 8488C).", "Our DFT code, HSE06 single point with band energies, 3 runs (8 atoms, 5×5×5 k-mesh): from 2.7 min (bands at 2 k-points) to 3.3 min (bands at 5 k-points) on 16 vCPUs (AMD EPYC), summing to 9.0 min.", "Our DFT code, r²SCAN single point with band energies (8 atoms, 135 k-points, bands at 4 k-points): 19 s on 4 vCPUs (Intel Xeon Platinum 8488C).", "Our DFT code, r²SCAN DFPT permittivity and Born charges with their ground state (8 atoms, 48 k-points): 7.2 min on 4 vCPUs (AMD EPYC).", "Our DFT code, r²SCAN DFPT Γ-point phonons with their ground state (8 atoms, 48 k-points): 38 min on 4 vCPUs (Intel Xeon 6975P-C).", "pydefect, finite-size charge corrections, 28 runs: 2 to 3 s each on 4 vCPUs (AMD EPYC), summing to 67 s.", "Its runs, timed or not, include those on the perfect crystal, and the semilocal search for the defect's structures."]}}